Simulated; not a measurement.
{"formula": "Li6Rh2O7", "space_group": "P-1", "property": "electric field gradients and quadrupole couplings", "method": {"name": "r²SCAN", "program": "dft", "known_error": "In our tests on 74 crystals, none a known magnet or with a U, 83 quadrupole couplings lay typically 10% from the measured ones, but small ones can be far off, and in four salts with nearly degenerate d orbitals Fe's Mössbauer splittings were mostly 1.6 to 3 times too large."}, "notes": ["The gradients are for atoms at rest. Vzz is the tensor's principal value of largest size. A coupling is the size of eQVzz/h, for the isotope's tabulated quadrupole moment Q (Stone, IAEA, INDC(NDS)-0833, 2021). A site's number counts its element's sites in the structure's order.", "The gradients are those of the magnetic state, whose order, uneven filling of the orbitals or slight distortion can give a site a gradient or an asymmetry that the structure's symmetry forbids. Where it makes a site's atoms differ, the largest is given. An NQR line leaves out the hyperfine field of that order, which would split it.", "The remaining notes are on the crystal's structure and ground state.", "r²SCAN can choose the wrong magnetic order, or give one to a crystal that really has none."], "caution": "Some of these results are doubtful; see the notes after them.", "values": {"sites": {"Li1": {"Vzz_1e21_V_per_m2": 0.151, "asymmetry": 0.16, "Vzz_axis": "at 19° to its shortest bond (to O)", "isotope": "7Li", "quadrupole_coupling_size_MHz": 0.146, "highest_NQR_line_MHz": 0.073}, "Li2": {"Vzz_1e21_V_per_m2": -0.22, "asymmetry": 0.65, "Vzz_axis": "towards a neighbouring O", "isotope": "7Li", "quadrupole_coupling_size_MHz": 0.215, "highest_NQR_line_MHz": 0.115}, "Li3": {"Vzz_1e21_V_per_m2": -0.08, "asymmetry": 0.9, "Vzz_axis": "at 60° to its shortest bond (to O)", "isotope": "7Li", "quadrupole_coupling_size_MHz": 0.077, "highest_NQR_line_MHz": 0.043}, "Rh": {"Vzz_1e21_V_per_m2": 9.23, "asymmetry": 0.42}, "O1": {"Vzz_1e21_V_per_m2": 8.41, "asymmetry": 0.39, "isotope": "17O", "quadrupole_coupling_size_MHz": 5.2, "highest_NQR_line_MHz": 1.52}, "O2": {"Vzz_1e21_V_per_m2": 11.4, "asymmetry": 0.13, "isotope": "17O", "quadrupole_coupling_size_MHz": 7.05, "highest_NQR_line_MHz": 2.11}, "O3": {"Vzz_1e21_V_per_m2": -9.26, "asymmetry": 0.42, "isotope": "17O", "quadrupole_coupling_size_MHz": 5.73, "highest_NQR_line_MHz": 1.67}, "O4": {"Vzz_1e21_V_per_m2": -8.1, "asymmetry": 0.58, "isotope": "17O", "quadrupole_coupling_size_MHz": 5.01, "highest_NQR_line_MHz": 1.42}}}, "structure": {"cell": {"a": 5.02, "b": 5.113, "c": 5.857, "alpha": 73.42, "beta": 88.79, "gamma": 76.95}, "sites": [["Li", "2i", 0.1434, 0.2928, 0.1755], ["Li", "2i", 0.1463, 0.3109, 0.6759], ["Li", "2i", 0.4172, 0.7272, 0.5586], ["Rh", "2i", 0.3597, 0.7615, 0.0645], ["O", "1a", 0, 0, 0], ["O", "2i", 0.2369, 0.5319, 0.3649], ["O", "2i", 0.2732, 0.5076, 0.8791], ["O", "2i", 0.4951, -0.0034, 0.2385]], "relaxed_in": "r²SCAN", "starting_structure": "a calculated one from the Open Quantum Materials Database"}, "ground_state": {"method": "r²SCAN", "program": "dft", "energy_above_hull_meV_per_atom": 23, "magnetic_order": "ferromagnetic", "kind_of_order_is_decided_in_this_method": false}, "notes_on_the_results": {"notes": ["Where the asymmetry is near 1, Vzz's sign and axis say little.", "The remaining notes are on the crystal's structure and ground state.", "The magnetic order is undecided, since the lowest states are too close to rank with confidence.", "Without a U, the gap in r²SCAN of a compound with moments on an open d shell can be several times too narrow.", "The ground state leaves out spin–orbit coupling, which is strong on Rh, and can change or remove the moments, and with them the order and any gap."]}, "run_times": {"this_property": ["r²SCAN single point with electric field gradients (15 atoms, 320 k-points, spin-polarised): 24 s on 16 vCPUs (Intel Xeon)."]}}